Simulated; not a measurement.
{"material": "amorphous SiO₂/largely crystalline HfO₂ with an oxide layer of Ti, at 3.6×10¹⁴ cations/cm²", "family": "thinner and thicker dipole layers between amorphous silica and largely crystalline hafnia", "design": {"dopant": "Ti", "codopant": null, "share": 50, "cations": 4}, "added_cations_1e14_per_cm2": {"Ti": 3.63}, "method": "Learned potentials made this structure. NEP89 quenched the two films, and PET-MAD relaxed them, and then, with every mass set to 25 u, melted the middle of the stack at 5000 K, held it at 3200 K for 4.5 ps, cooled it to 1400 K in 9 ps and then to 100 K, and relaxed it. r²SCAN at 500 eV (PAW, Γ point, dipole correction) then relaxed it for up to 12 steps, towards 0.12 eV/Å. Atoms tagged 0 stayed where the potentials put them, and those tagged 2 moved as one body. The undoped stacks' and crystalline oxides' values were calculated beforehand in the DFT code, with the same PAW files. A threshold shift is the vacuum step of a blank, which is the same stack with a layer of HfO₂, less this stack's. The blank's layer has as many cations as this one. What HSE06 adds to the blank is taken from a blank with eight. No cell was tested for whether bonds still join the silica to the hafnia.", "check_against_measurements": "At this dose the method failed its check. With La, Al and Y, mean shifts from the blank were 0.165 V off, where predicting no shift gives 0.166, though the three came out in the measured order. From the stack with no layer, which wasn't the check's zero, they were 0.05 V off. The measured values were interpolated or scaled from other doses, and the other elements and quantities are unchecked at this one. Measured with Ti alone, in other stacks: about +0.25 V for 1 nm of its oxide (Maeng et al., Applied Physics Letters 96, 082905, 2010).", "limits": "There is no silicon channel, gate metal or fixed charge, and the layer was put at the interface by hand. The potentials have no explicit long-range electrostatics. PET-MAD's energies favour large dipoles more than r²SCAN's do, so it probably exaggerates differences between layers. The slab's free faces can set its gap. The melt's height is fixed by an assumed volume for each oxide, which the added thickness mostly repeats.", "note": "This is one small glass. Its step scatters from glass to glass by 0.6 to 1.2 V, depending on the layer, so only the mean of many is a prediction. A state's shares are as the DFT code divides it among the atoms, and another division would give other shares.", "zero_of_the_shifts": "The blank only adds HfO₂ to HfO₂, which should shift nothing, yet its vacuum step lies 0.21 ± 0.05 V from that of the stack with no layer, for an unknown cause. So the zero of these shifts is unsure by about that much, and those from the blank were mostly more negative than the measured ones. This layer's mean shift is negative from the blank and positive from the stack with no layer, so the calculation doesn't show which way it moves a threshold.", "threshold_shift_of_all_cells_V": {"mean": -0.083, "standard_error": 0.065, "cells": 126, "mean_from_the_stack_with_no_layer": 0.122}, "r2SCAN": {"vacuum_step_hafnia_less_silica_eV": -1.563, "slab_gap_eV": 3.263, "highest_filled_state_shares": {"Si": 0.0, "O": 0.95, "Hf": 0.04, "Ti": 0.01}, "lowest_empty_state_shares": {"Si": 0.01, "O": 0.21, "Hf": 0.05, "Ti": 0.73}, "threshold_shift_V": 0.229, "largest_force_left_eV_per_angstrom": 0.095, "dopants": {"Ti": {"effective_coordination_number": 5.06, "oxygen_bond_angstrom": 1.92, "share_of_its_oxygens_on_Si": 0.55, "share_of_its_oxygens_on_Hf": 0.68}}, "Si_O_Si_bridges": 41, "oxygens_on_one_Si": 14, "O_O_bonds": 0}, "structure_from_the_learned_potentials": {"cell_angstrom": [10.5, 10.5, 28.0], "elements": "Si O O Si Si O O O O Si O O O Si O Si O Si O O O O Si O Si Si Si Si O O Si O O O Si Si Si Si O O O O Si O O O Si O O O O O O O O Si O O O O O O O O O Si O Si O Si O Si O O O Hf O O Hf O Hf Hf Hf O O Hf Hf O Hf O O O Hf O Hf O O O O O Hf Hf O O Hf O Hf O O O O O O Hf Hf O O Hf O O O O O Hf O Hf O O O Hf O Hf O O O Hf Hf O O Hf O O O O Ti O O O O O Ti Ti O O O Ti", "tags": "011110101110101011011100011100110011010010000101001111111101111000100001212211212121211222211211112122212211112111122122121122222212211212112121111111111111", "positions_angstrom": [[6.169, 8.598, 8.638], [10.259, 0.207, 12.314], [9.776, 3.191, 9.916], [9.253, 10.085, 11.198], [8.259, 4.974, 13.522], [3.147, 6.063, 6.879], [3.248, 6.61, 11.436], [7.966, 6.501, 6.135], [5.491, 7.961, 9.976], [6.629, 9.593, 12.976], [4.286, 4.091, 13.565], [3.481, 0.656, 8.298], [5.834, 4.082, 15.51], [1.668, 5.991, 7.569], [7.861, 9.846, 11.976], [1.436, 3.488, 6.27], [9.016, 8.198, 15.871], [10.07, 1.592, 13.17], [7.749, 8.847, 8.829], [5.426, 7.353, 15.525], [5.042, 1.134, 10.294], [1.152, 7.449, 11.865], [9.06, 3.06, 6.615], [9.16, 4.525, 7.26], [2.323, 1.757, 8.486], [10.257, 3.966, 11.283], [5.45, 4.387, 12.463], [1.763, 6.385, 10.7], [2.502, 4.258, 5.256], [5.231, 5.897, 5.479], [8.676, 7.777, 9.612], [9.186, 4.836, 12.187], [0.892, 1.212, 9.008], [1.892, 6.64, 9.049], [6.228, 7.219, 11.233], [1.714, 1.991, 15.406], [6.396, 6.218, 6.623], [2.652, 7.711, 12.558], [6.425, 4.864, 7.56], [9.197, 1.808, 7.649], [6.917, 4.006, 13.178], [5.918, 7.503, 7.478], [6.14, 3.351, 6.983], [2.119, 2.193, 6.934], [5.834, 2.175, 8.052], [2.963, 2.719, 9.669], [3.899, 4.96, 5.906], [3.011, 9.292, 12.469], [10.445, 3.09, 5.675], [4.702, 3.563, 6.234], [3.032, 7.365, 14.135], [0.474, 1.56, 14.503], [0.971, 4.979, 10.882], [0.213, 2.79, 12.288], [5.741, 5.803, 11.786], [4.009, 2.26, 10.866], [4.994, 3.481, 11.217], [9.022, 0.688, 10.035], [7.493, 2.953, 6.1], [4.309, 9.614, 14.919], [7.765, 6.997, 10.713], [9.727, 8.706, 10.445], [8.766, 4.297, 14.94], [9.209, 6.753, 8.466], [0.376, 6.528, 6.648], [5.028, 0.92, 8.717], [5.515, 0.254, 12.806], [9.854, 1.72, 9.131], [5.696, 10.062, 8.217], [9.309, 6.097, 7.018], [1.32, 4.409, 7.629], [3.987, 8.047, 15.31], [7.4, 10.122, 20.926], [7.047, 8.969, 17.142], [2.147, 2.387, 22.691], [5.651, 3.758, 21.216], [2.147, 3.506, 18.996], [2.257, 3.549, 15.566], [3.902, 6.342, 22.319], [1.368, 1.205, 16.807], [2.15, 3.757, 21.218], [7.449, 2.641, 15.139], [9.15, 9.009, 21.219], [5.967, 0.949, 18.295], [5.653, 5.197, 22.742], [7.62, 2.071, 18.624], [0.386, 7.446, 18.555], [7.399, 7.597, 20.734], [0.402, 6.344, 22.319], [0.398, 7.596, 20.734], [9.15, 7.638, 22.692], [3.851, 5.629, 17.183], [5.803, 10.459, 16.315], [5.652, 10.447, 22.741], [1.997, 4.77, 17.382], [2.27, 8.764, 19.1], [9.135, 6.292, 18.798], [9.171, 3.539, 19.106], [2.148, 7.637, 22.694], [8.552, 1.791, 13.687], [2.15, 9.008, 21.22], [7.402, 6.343, 22.318], [3.895, 7.596, 20.735], [7.799, 0.924, 16.415], [0.401, 1.094, 22.316], [0.4, 10.121, 20.928], [0.516, 2.152, 18.608], [4.164, 3.082, 17.124], [3.258, 8.224, 16.803], [0.52, 9.187, 17.331], [0.397, 2.345, 20.732], [3.099, 1.446, 14.718], [7.846, 6.487, 13.93], [9.177, 4.897, 17.349], [7.227, 7.49, 18.634], [9.15, 10.447, 22.742], [3.894, 2.345, 20.733], [5.647, 4.677, 17.45], [0.402, 4.873, 20.929], [2.151, 10.446, 22.743], [2.204, 0.868, 19.039], [5.648, 2.388, 22.687], [2.064, 6.27, 18.873], [3.89, 7.277, 18.61], [2.153, 5.195, 22.744], [3.901, 1.094, 22.317], [9.148, 2.388, 22.688], [3.901, 4.872, 20.929], [5.648, 7.638, 22.69], [9.151, 3.759, 21.216], [5.671, 6.158, 18.861], [7.401, 1.095, 22.315], [3.9, 10.121, 20.929], [9.343, 0.955, 18.495], [0.413, 6.045, 16.989], [5.65, 9.009, 21.218], [4.12, 1.832, 18.659], [7.396, 2.348, 20.732], [5.721, 3.399, 19.094], [9.012, 9.782, 17.136], [9.152, 5.197, 22.742], [9.009, 8.791, 18.952], [7.402, 4.874, 20.926], [5.512, 8.618, 19.132], [3.777, 0.243, 13.262], [7.585, 3.442, 17.147], [6.971, 9.425, 14.568], [5.991, 8.185, 12.506], [7.392, 6.145, 16.908], [0.235, 3.534, 17.167], [7.387, 7.57, 15.354], [4.267, 3.117, 15.128], [5.62, 1.649, 15.141], [3.25, 1.593, 12.115], [3.928, 0.234, 17.28], [2.241, 10.033, 17.692]]}, "structure_after_r2SCAN": {"cell_angstrom": [10.5, 10.5, 28.0], "elements": "Si O O Si Si O O O O Si O O O Si O Si O Si O O O O Si O Si Si Si Si O O Si O O O Si Si Si Si O O O O Si O O O Si O O O O O O O O Si O O O O O O O O O Si O Si O Si O Si O O O Hf O O Hf O Hf Hf Hf O O Hf Hf O Hf O O O Hf O Hf O O O O O Hf Hf O O Hf O Hf O O O O O O Hf Hf O O Hf O O O O O Hf O Hf O O O Hf O Hf O O O Hf Hf O O Hf O O O O Ti O O O O O Ti Ti O O O Ti", "tags": "011110101110101011011100011100110011010010000101001111111101111000100001212211212121211222211211112122212211112111122122121122222212211212112121111111111111", "positions_angstrom": [[6.169, 8.598, 8.638], [10.416, 0.109, 12.206], [9.792, 3.2, 9.856], [9.353, 10.031, 11.128], [8.374, 4.892, 13.376], [3.147, 6.063, 6.879], [3.337, 6.555, 11.338], [7.966, 6.501, 6.135], [5.513, 7.953, 9.976], [6.736, 9.544, 12.892], [4.417, 4.003, 13.432], [3.481, 0.656, 8.298], [6.018, 3.966, 15.315], [1.668, 5.991, 7.569], [7.986, 9.739, 11.917], [1.436, 3.488, 6.27], [9.224, 8.114, 15.6], [10.231, 1.507, 13.025], [7.749, 8.847, 8.829], [5.607, 7.305, 15.409], [5.044, 1.1, 10.288], [1.231, 7.365, 11.84], [9.06, 3.06, 6.615], [9.16, 4.525, 7.26], [2.323, 1.757, 8.486], [10.378, 3.915, 11.197], [5.57, 4.325, 12.332], [1.834, 6.327, 10.664], [2.502, 4.258, 5.256], [5.231, 5.897, 5.479], [8.699, 7.784, 9.584], [9.328, 4.797, 12.078], [0.892, 1.212, 9.008], [1.892, 6.64, 9.049], [6.282, 7.194, 11.196], [1.89, 1.873, 15.237], [6.396, 6.218, 6.623], [2.751, 7.643, 12.463], [6.425, 4.864, 7.56], [9.197, 1.808, 7.649], [7.051, 3.921, 12.992], [5.918, 7.503, 7.478], [6.14, 3.351, 6.983], [2.119, 2.193, 6.934], [5.834, 2.175, 8.052], [2.976, 2.726, 9.649], [3.899, 4.96, 5.906], [3.121, 9.217, 12.329], [10.445, 3.09, 5.675], [4.702, 3.563, 6.234], [3.182, 7.266, 14.006], [0.634, 1.456, 14.357], [1.11, 4.894, 10.817], [0.357, 2.713, 12.156], [5.801, 5.773, 11.724], [4.034, 2.258, 10.825], [5.067, 3.463, 11.081], [9.042, 0.682, 10.037], [7.493, 2.953, 6.1], [4.46, 9.513, 14.731], [7.818, 6.996, 10.697], [9.819, 8.681, 10.345], [8.909, 4.209, 14.778], [9.209, 6.753, 8.466], [0.376, 6.528, 6.648], [5.028, 0.92, 8.717], [5.651, 0.223, 12.68], [9.854, 1.72, 9.131], [5.696, 10.062, 8.217], [9.309, 6.097, 7.018], [1.32, 4.409, 7.629], [4.158, 7.956, 15.138], [7.622, 9.919, 20.696], [7.302, 8.847, 16.973], [2.369, 2.184, 22.462], [5.873, 3.555, 20.986], [2.376, 3.311, 18.768], [2.448, 3.425, 15.353], [4.124, 6.139, 22.089], [1.57, 1.076, 16.63], [2.372, 3.554, 20.988], [7.609, 2.515, 14.978], [9.372, 8.806, 20.989], [6.157, 0.806, 18.085], [5.875, 4.994, 22.512], [7.83, 1.906, 18.392], [0.602, 7.28, 18.318], [7.621, 7.394, 20.505], [0.624, 6.14, 22.089], [0.62, 7.392, 20.504], [9.372, 7.435, 22.462], [4.061, 5.492, 16.969], [5.995, 10.316, 16.146], [5.874, 10.244, 22.512], [2.214, 4.622, 17.184], [2.47, 8.574, 18.886], [9.349, 6.117, 18.559], [9.393, 3.35, 18.875], [2.369, 7.434, 22.464], [8.71, 1.709, 13.514], [2.372, 8.804, 20.99], [7.624, 6.14, 22.088], [4.117, 7.392, 20.506], [8.01, 0.823, 16.253], [0.622, 0.891, 22.086], [0.622, 9.918, 20.698], [0.709, 1.992, 18.393], [4.342, 2.961, 16.926], [3.42, 8.094, 16.621], [0.734, 9.037, 17.113], [0.618, 2.142, 20.502], [3.28, 1.3, 14.602], [7.944, 6.398, 13.757], [9.395, 4.749, 17.098], [7.452, 7.333, 18.413], [9.372, 10.244, 22.512], [4.116, 2.142, 20.503], [5.852, 4.522, 17.254], [0.624, 4.67, 20.699], [2.373, 10.243, 22.513], [2.392, 0.681, 18.857], [5.87, 2.185, 22.458], [2.273, 6.09, 18.657], [4.108, 7.112, 18.385], [2.375, 4.992, 22.514], [4.123, 0.891, 22.087], [9.37, 2.185, 22.458], [4.123, 4.669, 20.699], [5.87, 7.435, 22.46], [9.373, 3.556, 20.986], [5.902, 5.995, 18.642], [7.623, 0.892, 22.085], [4.122, 9.918, 20.699], [9.559, 0.785, 18.291], [0.631, 5.903, 16.755], [5.872, 8.806, 20.988], [4.293, 1.683, 18.442], [7.618, 2.144, 20.502], [5.925, 3.227, 18.878], [9.24, 9.644, 16.917], [9.374, 4.994, 22.512], [9.254, 8.606, 18.725], [7.623, 4.671, 20.696], [5.715, 8.45, 18.891], [3.904, 0.155, 13.114], [7.767, 3.328, 16.958], [7.12, 9.388, 14.468], [6.058, 8.139, 12.484], [7.614, 6.048, 16.672], [0.45, 3.39, 16.944], [7.573, 7.473, 15.196], [4.439, 2.985, 14.954], [5.8, 1.526, 15.004], [3.306, 1.587, 12.085], [4.113, 0.096, 17.085], [2.439, 9.873, 17.507]]}, "run_times": ["melt and quench of 2 cells with the learned potential PET-MAD, 64 runs (156 atoms): 2,020 to 5,730 s each on 4 vCPUs (AMD EPYC, Intel Xeon).", "r²SCAN relaxation, 128 runs (156 atoms): 102 to 724 s each on 16 vCPUs (AMD EPYC, Intel Xeon).", "HSE06 single point, 4 runs (156 atoms): 364 to 575 s each on 16 vCPUs (AMD EPYC)."]}